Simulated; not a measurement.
{"material": "amorphous Zr₀.₇La₀.₃O₁.₈₅ on In₂AsP", "family": "amorphous insulators on silicon, germanium and other cubic channels", "design": {"channel": "In2AsP", "host": "Zr", "guest": "La", "share": 0.3, "nitrogen": 0}, "what": "one periodic stack of amorphous Zr₀.₇La₀.₃O₁.₈₅ and In₂AsP(001), with two interfaces", "formula": "In48La14Zr33As20O99P20", "method": "A stack is periodic, with two abrupt interfaces on In₂AsP(001), and has no native oxide, interlayer, hydrogen or fixed charge. Both of the channel's faces end in In. The insulator has just enough extra anions to take the electrons of the faces' cut bonds. The channel is an unstrained, ordered cell of eight atoms, and not a random alloy. The insulator was melted and quenched between the faces by the learned potential PET-MAD, with every mass set to 25 u, under restraints that keep the channel whole, its back bonds free of anions, the anions apart and the film unpolarised. Then r²SCAN relaxed it for up to about eight steps at one k-point, with the channel's inner planes held, and lined up the two sides by the potentials at their atoms. The insulator's edges are medians over 6 cells of the glass alone, which PET-MAD quenched and r²SCAN relaxed. They are from PBE0 with 1/ε∞ of exact exchange, in one snapshot of PET-MAD's zero-point and 300 K vibrations. The channel's edges are HSE06's at r²SCAN's lattice, with the valence edge raised as spin–orbit coupling raises r²SCAN's. The code is our DFT code, but for the channel's lattice and spin–orbit shift and the glass's ε∞, which are VASP's.", "check_against_measurements": {"summary": "This method failed its check, against internal photoemission from one group on 12 channels and photoemission from seven groups on silicon. Between channels, a change in the insulator's conduction edge over the channel's valence edge was 0.68 eV off (root mean square), where 0.5 was allowed and predicting no change gives 0.70. A change of insulator was 0.69 eV off for electrons, against 0.64, and 0.87 for holes, against 0.92. Without silica, both were about twice as far off as predicting no change. Against internal photoemission, the conduction edges of insulators other than silica lay 0.5 eV too low on silicon, on average, and 0.5 eV too high on germanium. Barriers for holes were 0.7 eV too high on average, and Al₂O₃'s and HfO₂'s on silicon 0.9 to 2.3 eV too high. Nine of the alloy channels weren't compared, SiGe among them. The channel's gap, which the barrier for electrons subtracts, is unchecked, as are the density, the permittivity and the bonds.", "properties": {}}, "caveats": ["The potential feels no long-range field, and it sets where the ions near the interface end up, and so the interface's dipole. Melting eight pairs again in r²SCAN moved their mean barriers by up to 0.7 eV, and the standard errors leave that out.", "A stack has a gap if r²SCAN gives it over 0.3 eV at its one k-point. The others are averaged in, and the mean is unsound if they are the majority.", "By our own rule, a cell is partly crystallised if its cations' strongest Bragg peak is over half a perfect crystal's. Glassy ones have 0.15 to 0.4 of it, and some lie between.", "The hybrid's gaps of these glasses can miss those of real films by about 2 eV either way. Silica's is 9.9 eV against a measured 8.9 (Afanas'ev and Stesmans, 2000)."], "this_stack": {"electron_barrier_ev": 2.767, "hole_barrier_ev": 2.216, "r2scan_gap_at_one_k_point_ev": 1.506}, "mean_of_all_stacks": {"electron_barrier_ev": 2.724, "hole_barrier_ev": 2.262, "percent_with_a_gap": 100.0}, "partly_crystallised": false, "strongest_bragg_peak_of_the_cations": 0.23, "mean_atom_of_the_channel_faces": {"bonds_to_insulator_anions": 2.25, "bonds_to_insulator_cations": 0.0, "bonds_along_the_face": 0.0, "share_with_under_four_bonds": 0.125}, "largest_force_left_ev_angstrom": 0.189, "quench_ps": 13.8, "structure_from_learned_potential": {"lattice_angstrom": [[12.012, 0.0, 0.0], [0.0, 12.012, 0.0], [0.0, 0.0, 31.918]], "sites_fractional": [["In", 0.0307, 0.0449, 0.464], ["In", 0.2533, 0.2882, 0.4769], ["In", 0.9732, 0.4783, 0.4679], ["In", 0.2353, 0.7741, 0.4769], ["In", 0.5472, 0.0327, 0.4614], ["In", 0.745, 0.2526, 0.4906], ["In", 0.4917, 0.4942, 0.4634], ["In", 0.7146, 0.7146, 0.4649], ["P", 0.1257, 0.3867, 0.423], ["As", 0.3763, 0.1378, 0.4302], ["P", 0.1234, 0.8857, 0.4243], ["As", 0.3647, 0.642, 0.4265], ["P", 0.6321, 0.3666, 0.4291], ["As", 0.8641, 0.1406, 0.4246], ["P", 0.6282, 0.8724, 0.4197], ["As", 0.8697, 0.6228, 0.4206], ["In", 0.0042, 0.2515, 0.377], ["In", 0.2534, 0.0067, 0.3777], ["In", 0.0063, 0.7549, 0.3763], ["In", 0.2486, 0.5086, 0.3768], ["In", 0.5069, 0.2508, 0.3777], ["In", 0.7546, 0.0057, 0.3755], ["In", 0.4995, 0.7493, 0.3755], ["In", 0.74, 0.4922, 0.3757], ["P", 0.125, 0.125, 0.3293], ["As", 0.375, 0.375, 0.3293], ["P", 0.125, 0.625, 0.3293], ["As", 0.375, 0.875, 0.3293], ["P", 0.625, 0.125, 0.3293], ["As", 0.875, 0.375, 0.3293], ["P", 0.625, 0.625, 0.3293], ["As", 0.875, 0.875, 0.3293], ["In", 0.004, 0.0, 0.2822], ["In", 0.246, 0.25, 0.2822], ["In", 0.004, 0.5, 0.2822], ["In", 0.246, 0.75, 0.2822], ["In", 0.504, 0.0, 0.2822], ["In", 0.746, 0.25, 0.2822], ["In", 0.504, 0.5, 0.2822], ["In", 0.746, 0.75, 0.2822], ["P", 0.125, 0.375, 0.2352], ["As", 0.375, 0.125, 0.2352], ["P", 0.125, 0.875, 0.2352], ["As", 0.375, 0.625, 0.2352], ["P", 0.625, 0.375, 0.2352], ["As", 0.875, 0.125, 0.2352], ["P", 0.625, 0.875, 0.2352], ["As", 0.875, 0.625, 0.2352], ["In", 0.004, 0.25, 0.1882], ["In", 0.246, 0.0, 0.1882], ["In", 0.004, 0.75, 0.1882], ["In", 0.246, 0.5, 0.1882], ["In", 0.504, 0.25, 0.1882], ["In", 0.746, 0.0, 0.1882], ["In", 0.504, 0.75, 0.1882], ["In", 0.746, 0.5, 0.1882], ["P", 0.125, 0.125, 0.1411], ["As", 0.375, 0.375, 0.1411], ["P", 0.125, 0.625, 0.1411], ["As", 0.375, 0.875, 0.1411], ["P", 0.625, 0.125, 0.1411], ["As", 0.875, 0.375, 0.1411], ["P", 0.625, 0.625, 0.1411], ["As", 0.875, 0.875, 0.1411], ["In", 0.9998, 0.0035, 0.0944], ["In", 0.249, 0.2477, 0.091], ["In", 0.0106, 0.4894, 0.0936], ["In", 0.259, 0.7389, 0.0949], ["In", 0.5029, 0.0033, 0.0956], ["In", 0.7503, 0.2472, 0.0918], ["In", 0.5033, 0.5014, 0.093], ["In", 0.753, 0.7452, 0.0963], ["P", 0.1215, 0.3656, 0.0421], ["As", 0.3867, 0.1246, 0.0434], ["P", 0.1309, 0.8716, 0.0525], ["As", 0.3712, 0.6135, 0.0418], ["P", 0.6316, 0.383, 0.0454], ["As", 0.8605, 0.1036, 0.0431], ["P", 0.6262, 0.8705, 0.0544], ["As", 0.8732, 0.615, 0.0463], ["In", 0.0087, 0.2131, 0.0016], ["In", 0.2556, 0.9835, 0.0048], ["In", 0.0381, 0.7173, 0.0143], ["In", 0.2387, 0.4789, 0.987], ["In", 0.5139, 0.2593, 0.9964], ["In", 0.7033, 0.9839, 0.9944], ["In", 0.5165, 0.7471, 0.0053], ["In", 0.7236, 0.5246, 0.9953], ["O", 0.3362, 0.8659, 0.9628], ["O", 0.5893, 0.1052, 0.6301], ["O", 0.6699, 0.2622, 0.6839], ["O", 0.7753, 0.5293, 0.8249], ["O", 0.8777, 0.1725, 0.6961], ["O", 0.7912, 0.846, 0.8617], ["O", 0.5743, 0.4309, 0.7817], ["O", 0.5423, 0.0589, 0.8979], ["O", 0.5713, 0.3423, 0.9379], ["O", 0.2846, 0.8838, 0.5215], ["O", 0.7468, 0.6444, 0.8893], ["Zr", 0.5548, 0.6773, 0.6541], ["Zr", 0.1103, 0.3859, 0.6095], ["O", 0.1943, 0.8095, 0.8234], ["O", 0.9806, 0.2729, 0.5919], ["Zr", 0.9558, 0.0213, 0.7116], ["O", 0.3262, 0.4458, 0.8607], ["Zr", 0.4391, 0.0302, 0.7606], ["O", 0.09, 0.4677, 0.7378], ["Zr", 0.0167, 0.2397, 0.532], ["O", 0.0522, 0.0534, 0.8863], ["O", 0.1748, 0.4015, 0.9291], ["O", 0.5252, 0.6822, 0.7191], ["Zr", 0.4353, 0.1508, 0.8638], ["O", 0.3558, 0.1818, 0.8076], ["Zr", 0.2568, 0.722, 0.9346], ["O", 0.7878, 0.1577, 0.8009], ["La", 0.2173, 0.7138, 0.6704], ["Zr", 0.516, 0.1912, 0.6824], ["O", 0.8196, 0.0733, 0.8815], ["O", 0.4051, 0.7507, 0.6358], ["O", 0.5138, 0.8763, 0.5745], ["Zr", 0.1559, 0.4351, 0.8682], ["La", 0.961, 0.8597, 0.6231], ["O", 0.5685, 0.873, 0.9594], ["O", 0.2221, 0.8931, 0.7006], ["O", 0.1409, 0.7104, 0.7457], ["O", 0.9445, 0.6779, 0.8026], ["O", 0.4666, 0.0262, 0.6925], ["O", 0.347, 0.9781, 0.6165], ["Zr", 0.8557, 0.5079, 0.8911], ["La", 0.6778, 0.0009, 0.8333], ["O", 0.3766, 0.3701, 0.9798], ["O", 0.7361, 0.304, 0.5541], ["O", 0.0161, 0.9009, 0.7536], ["O", 0.7866, 0.7778, 0.7624], ["O", 0.1254, 0.5441, 0.8158], ["O", 0.8127, 0.4501, 0.9476], ["O", 0.4984, 0.0297, 0.8195], ["O", 0.9508, 0.8212, 0.5509], ["O", 0.7671, 0.021, 0.7311], ["Zr", 0.9551, 0.74, 0.7353], ["O", 0.8221, 0.0149, 0.6028], ["Zr", 0.6298, 0.427, 0.8409], ["Zr", 0.4865, 0.7495, 0.7716], ["O", 0.2932, 0.5385, 0.7016], ["O", 0.9575, 0.2321, 0.9392], ["O", 0.8871, 0.6408, 0.6013], ["La", 0.2727, 0.5308, 0.5458], ["O", 0.1355, 0.1654, 0.4913], ["O", 0.3893, 0.6911, 0.5472], ["La", 0.6587, 0.46, 0.7082], ["O", 0.1576, 0.2781, 0.6555], ["Zr", 0.9118, 0.944, 0.8953], ["Zr", 0.7492, 0.1967, 0.7417], ["Zr", 0.5111, 0.9592, 0.6324], ["O", 0.9146, 0.3272, 0.4943], ["O", 0.3894, 0.251, 0.6508], ["Zr", 0.2246, 0.528, 0.7611], ["Zr", 0.3201, 0.839, 0.5793], ["La", 0.7806, 0.204, 0.6203], ["O", 0.8082, 0.3538, 0.7451], ["O", 0.6071, 0.7003, 0.8101], ["O", 0.6696, 0.0926, 0.4993], ["O", 0.8731, 0.8628, 0.6927], ["O", 0.6448, 0.1395, 0.9789], ["Zr", 0.1902, 0.1884, 0.7819], ["Zr", 0.0716, 0.7017, 0.8491], ["Zr", 0.5549, 0.7285, 0.5468], ["Zr", 0.3705, 0.4199, 0.6648], ["O", 0.3674, 0.409, 0.4977], ["O", 0.9042, 0.5583, 0.5209], ["La", 0.1761, 0.1956, 0.9222], ["Zr", 0.1694, 0.9432, 0.862], ["O", 0.1769, 0.028, 0.8038], ["Zr", 0.8878, 0.5723, 0.6593], ["La", 0.0199, 0.307, 0.7047], ["O", 0.003, 0.8651, 0.8526], ["La", 0.2328, 0.0822, 0.6698], ["O", 0.5836, 0.8453, 0.8798], ["O", 0.2802, 0.4478, 0.6127], ["O", 0.4738, 0.3508, 0.7146], ["O", 0.788, 0.437, 0.637], ["Zr", 0.3782, 0.6088, 0.86], ["O", 0.314, 0.1347, 0.7352], ["Zr", 0.7097, 0.8709, 0.7175], ["Zr", 0.1856, 0.8748, 0.7616], ["O", 0.1533, 0.268, 0.852], ["Zr", 0.7705, 0.7038, 0.8224], ["O", 0.3809, 0.7661, 0.8892], ["O", 0.3591, 0.5697, 0.9348], ["O", 0.615, 0.6409, 0.5921], ["O", 0.3642, 0.8778, 0.7685], ["Zr", 0.4501, 0.3105, 0.7766], ["O", 0.2092, 0.6243, 0.8808], ["O", 0.6468, 0.6659, 0.9702], ["O", 0.5309, 0.2845, 0.8396], ["O", 0.0098, 0.705, 0.6735], ["O", 0.3153, 0.0189, 0.8865], ["O", 0.7148, 0.6287, 0.6727], ["O", 0.8847, 0.5839, 0.7251], ["O", 0.1716, 0.7899, 0.6032], ["O", 0.5086, 0.5085, 0.655], ["Zr", 0.6912, 0.7802, 0.9199], ["La", 0.8012, 0.9622, 0.5371], ["Zr", 0.4558, 0.9142, 0.912], ["O", 0.0965, 0.1212, 0.728], ["O", 0.0358, 0.008, 0.6586], ["O", 0.6939, 0.8021, 0.5199], ["O", 0.7601, 0.3508, 0.8713], ["O", 0.9753, 0.4129, 0.8599], ["O", 0.0355, 0.2691, 0.7831], ["O", 0.5969, 0.6077, 0.4977], ["O", 0.1419, 0.1012, 0.9829], ["O", 0.368, 0.633, 0.7971], ["La", 0.7543, 0.2513, 0.9355], ["O", 0.0094, 0.4537, 0.6534], ["La", 0.9406, 0.2176, 0.847], ["O", 0.5572, 0.1728, 0.751], ["O", 0.2884, 0.3696, 0.7714], ["La", 0.9415, 0.473, 0.7849], ["O", 0.9755, 0.6245, 0.8915], ["O", 0.1508, 0.3471, 0.5419], ["Zr", 0.422, 0.4059, 0.9196], ["O", 0.6176, 0.8485, 0.6626], ["O", 0.1439, 0.824, 0.9095], ["O", 0.9482, 0.0848, 0.5217], ["O", 0.5236, 0.5173, 0.8753], ["La", 0.7569, 0.4986, 0.571], ["O", 0.5798, 0.9, 0.7589], ["O", 0.1559, 0.6412, 0.9779], ["O", 0.8077, 0.8905, 0.9461], ["O", 0.3626, 0.2484, 0.9065], ["O", 0.1391, 0.6536, 0.5079], ["Zr", 0.0078, 0.6605, 0.5511], ["O", 0.1009, 0.5487, 0.5826]]}, "structure_after_r2scan": {"lattice_angstrom": [[12.012, 0.0, 0.0], [0.0, 12.012, 0.0], [0.0, 0.0, 31.918]], "sites_fractional": [["In", 0.0317, 0.0387, 0.4638], ["In", 0.2551, 0.2817, 0.4791], ["In", 0.9825, 0.4795, 0.4687], ["In", 0.2277, 0.7621, 0.4749], ["In", 0.5467, 0.0272, 0.4622], ["In", 0.7553, 0.2451, 0.4891], ["In", 0.4927, 0.4892, 0.4625], ["In", 0.7203, 0.7061, 0.4659], ["P", 0.1302, 0.3816, 0.4236], ["As", 0.3778, 0.1345, 0.4307], ["P", 0.1221, 0.8817, 0.4229], ["As", 0.3662, 0.6384, 0.4259], ["P", 0.6346, 0.3636, 0.4287], ["As", 0.8672, 0.137, 0.4238], ["P", 0.6304, 0.8674, 0.4209], ["As", 0.8738, 0.6187, 0.4203], ["In", 0.0057, 0.2526, 0.3774], ["In", 0.2537, 0.0058, 0.3781], ["In", 0.0041, 0.7528, 0.3758], ["In", 0.248, 0.5064, 0.3769], ["In", 0.5067, 0.2497, 0.3781], ["In", 0.752, 0.0031, 0.376], ["In", 0.5004, 0.7497, 0.3757], ["In", 0.7401, 0.4921, 0.376], ["P", 0.125, 0.125, 0.3293], ["As", 0.375, 0.375, 0.3293], ["P", 0.125, 0.625, 0.3293], ["As", 0.375, 0.875, 0.3293], ["P", 0.625, 0.125, 0.3293], ["As", 0.875, 0.375, 0.3293], ["P", 0.625, 0.625, 0.3293], ["As", 0.875, 0.875, 0.3293], ["In", 0.004, 0.0, 0.2822], ["In", 0.246, 0.25, 0.2822], ["In", 0.004, 0.5, 0.2822], ["In", 0.246, 0.75, 0.2822], ["In", 0.504, 0.0, 0.2822], ["In", 0.746, 0.25, 0.2822], ["In", 0.504, 0.5, 0.2822], ["In", 0.746, 0.75, 0.2822], ["P", 0.125, 0.375, 0.2352], ["As", 0.375, 0.125, 0.2352], ["P", 0.125, 0.875, 0.2352], ["As", 0.375, 0.625, 0.2352], ["P", 0.625, 0.375, 0.2352], ["As", 0.875, 0.125, 0.2352], ["P", 0.625, 0.875, 0.2352], ["As", 0.875, 0.625, 0.2352], ["In", 0.004, 0.25, 0.1882], ["In", 0.246, 0.0, 0.1882], ["In", 0.004, 0.75, 0.1882], ["In", 0.246, 0.5, 0.1882], ["In", 0.504, 0.25, 0.1882], ["In", 0.746, 0.0, 0.1882], ["In", 0.504, 0.75, 0.1882], ["In", 0.746, 0.5, 0.1882], ["P", 0.125, 0.125, 0.1411], ["As", 0.375, 0.375, 0.1411], ["P", 0.125, 0.625, 0.1411], ["As", 0.375, 0.875, 0.1411], ["P", 0.625, 0.125, 0.1411], ["As", 0.875, 0.375, 0.1411], ["P", 0.625, 0.625, 0.1411], ["As", 0.875, 0.875, 0.1411], ["In", 0.0009, 0.0022, 0.0942], ["In", 0.2498, 0.2443, 0.0901], ["In", 0.0053, 0.4935, 0.0929], ["In", 0.2575, 0.7392, 0.0944], ["In", 0.5002, 0.0056, 0.0941], ["In", 0.7502, 0.2468, 0.0921], ["In", 0.5012, 0.5037, 0.0934], ["In", 0.7538, 0.7435, 0.0948], ["P", 0.1148, 0.3615, 0.0446], ["As", 0.3779, 0.1164, 0.0397], ["P", 0.1282, 0.8693, 0.0516], ["As", 0.3692, 0.6129, 0.0423], ["P", 0.6268, 0.3806, 0.0475], ["As", 0.8555, 0.0993, 0.0444], ["P", 0.624, 0.8704, 0.0542], ["As", 0.8643, 0.6103, 0.0426], ["In", 0.0027, 0.2091, 0.0027], ["In", 0.2439, 0.9702, 0.9972], ["In", 0.0309, 0.7176, 0.0134], ["In", 0.2303, 0.4771, 0.9918], ["In", 0.5082, 0.2613, 0.9972], ["In", 0.6966, 0.9887, 0.9943], ["In", 0.5006, 0.7601, 0.0046], ["In", 0.7028, 0.5152, 0.9917], ["O", 0.3622, 0.8489, 0.9691], ["O", 0.5907, 0.0887, 0.6267], ["O", 0.6744, 0.2538, 0.6784], ["O", 0.7621, 0.5356, 0.8257], ["O", 0.8876, 0.169, 0.6937], ["O", 0.798, 0.8743, 0.8477], ["O", 0.5674, 0.4144, 0.7763], ["O", 0.5388, 0.0545, 0.8918], ["O", 0.5694, 0.3573, 0.9428], ["O", 0.2673, 0.876, 0.5196], ["O", 0.779, 0.6705, 0.888], ["Zr", 0.5477, 0.6629, 0.6525], ["Zr", 0.113, 0.3847, 0.6094], ["O", 0.1827, 0.8078, 0.8259], ["O", 0.9947, 0.2615, 0.593], ["Zr", 0.9613, 0.015, 0.7074], ["O", 0.3072, 0.453, 0.867], ["Zr", 0.4496, 0.0058, 0.7533], ["O", 0.0854, 0.4644, 0.7391], ["Zr", 0.0214, 0.2331, 0.5316], ["O", 0.0395, 0.0481, 0.8812], ["O", 0.1676, 0.4058, 0.935], ["O", 0.5146, 0.6675, 0.7168], ["Zr", 0.4204, 0.1509, 0.863], ["O", 0.3251, 0.2115, 0.816], ["Zr", 0.2599, 0.7217, 0.9374], ["O", 0.7856, 0.1534, 0.7969], ["La", 0.2208, 0.7102, 0.6704], ["Zr", 0.5199, 0.1805, 0.6769], ["O", 0.8055, 0.0872, 0.8832], ["O", 0.405, 0.7502, 0.6329], ["O", 0.5085, 0.8715, 0.5695], ["Zr", 0.1302, 0.4473, 0.8752], ["La", 0.9691, 0.8515, 0.6203], ["O", 0.5742, 0.8829, 0.9591], ["O", 0.2287, 0.8922, 0.7026], ["O", 0.1386, 0.7087, 0.7464], ["O", 0.9388, 0.6764, 0.8019], ["O", 0.4537, 0.019, 0.6861], ["O", 0.3399, 0.97, 0.6128], ["Zr", 0.8451, 0.5063, 0.8866], ["La", 0.6686, 0.0225, 0.8326], ["O", 0.371, 0.3746, 0.9822], ["O", 0.7443, 0.295, 0.5525], ["O", 0.0164, 0.8989, 0.7517], ["O", 0.7871, 0.7723, 0.7579], ["O", 0.1267, 0.539, 0.8165], ["O", 0.8017, 0.4564, 0.9441], ["O", 0.4805, 0.0479, 0.8117], ["O", 0.9502, 0.8154, 0.5476], ["O", 0.7723, 0.0156, 0.7253], ["Zr", 0.9582, 0.7355, 0.7321], ["O", 0.828, 0.0076, 0.6013], ["Zr", 0.619, 0.4203, 0.8362], ["Zr", 0.4821, 0.7353, 0.7698], ["O", 0.2839, 0.5358, 0.6994], ["O", 0.9501, 0.2341, 0.9416], ["O", 0.8877, 0.6384, 0.6004], ["La", 0.2694, 0.5239, 0.5428], ["O", 0.1377, 0.1562, 0.491], ["O", 0.3833, 0.6867, 0.5428], ["La", 0.6473, 0.4464, 0.705], ["O", 0.1829, 0.3008, 0.6603], ["Zr", 0.8961, 0.9468, 0.8926], ["Zr", 0.7513, 0.1897, 0.7372], ["Zr", 0.5073, 0.9452, 0.6285], ["O", 0.9241, 0.326, 0.4944], ["O", 0.3893, 0.2351, 0.6459], ["Zr", 0.2255, 0.5216, 0.7607], ["Zr", 0.3132, 0.8322, 0.576], ["La", 0.7892, 0.1972, 0.6185], ["O", 0.8071, 0.3492, 0.7422], ["O", 0.6044, 0.7017, 0.8088], ["O", 0.6724, 0.088, 0.4981], ["O", 0.8782, 0.8567, 0.689], ["O", 0.6397, 0.1439, 0.9781], ["Zr", 0.1904, 0.1704, 0.7807], ["Zr", 0.0671, 0.6896, 0.8457], ["Zr", 0.5502, 0.7207, 0.5445], ["Zr", 0.3529, 0.402, 0.6648], ["O", 0.3713, 0.4045, 0.4973], ["O", 0.8927, 0.5573, 0.5187], ["La", 0.1744, 0.2035, 0.9241], ["Zr", 0.1637, 0.9352, 0.8686], ["O", 0.1758, 0.0187, 0.8051], ["Zr", 0.8833, 0.5634, 0.6575], ["La", 0.0302, 0.3024, 0.7055], ["O", 0.0101, 0.8327, 0.8732], ["La", 0.2438, 0.0751, 0.6684], ["O", 0.5919, 0.8378, 0.8812], ["O", 0.2807, 0.4496, 0.6101], ["O", 0.4711, 0.3326, 0.7094], ["O", 0.7879, 0.4313, 0.6327], ["Zr", 0.3705, 0.6074, 0.8609], ["O", 0.3332, 0.1372, 0.7405], ["Zr", 0.7143, 0.8654, 0.7129], ["Zr", 0.1846, 0.8706, 0.7632], ["O", 0.1272, 0.2811, 0.863], ["Zr", 0.7668, 0.715, 0.8196], ["O", 0.3806, 0.7693, 0.8887], ["O", 0.3652, 0.5774, 0.9353], ["O", 0.6062, 0.6308, 0.5898], ["O", 0.3643, 0.8641, 0.769], ["Zr", 0.4444, 0.2871, 0.7726], ["O", 0.2049, 0.6408, 0.8838], ["O", 0.6324, 0.6653, 0.9695], ["O", 0.5285, 0.2728, 0.8357], ["O", 0.015, 0.6983, 0.6719], ["O", 0.3126, 0.0193, 0.8876], ["O", 0.7077, 0.6155, 0.6702], ["O", 0.8842, 0.5831, 0.7223], ["O", 0.1692, 0.775, 0.6009], ["O", 0.4934, 0.5001, 0.6542], ["Zr", 0.6897, 0.7748, 0.9243], ["La", 0.7992, 0.956, 0.5362], ["Zr", 0.4606, 0.9101, 0.9107], ["O", 0.1073, 0.1119, 0.7242], ["O", 0.0456, 0.0006, 0.6553], ["O", 0.6936, 0.7934, 0.5203], ["O", 0.7457, 0.3519, 0.8699], ["O", 0.9546, 0.4058, 0.8538], ["O", 0.0436, 0.256, 0.7824], ["O", 0.5988, 0.6, 0.497], ["O", 0.1335, 0.0986, 0.9829], ["O", 0.3638, 0.6266, 0.7969], ["La", 0.7511, 0.2519, 0.9336], ["O", 0.0068, 0.446, 0.6524], ["La", 0.939, 0.2133, 0.845], ["O", 0.5683, 0.1565, 0.7438], ["O", 0.2991, 0.3732, 0.7642], ["La", 0.9318, 0.4716, 0.7825], ["O", 0.9994, 0.5814, 0.8892], ["O", 0.1595, 0.3367, 0.5399], ["Zr", 0.4166, 0.4117, 0.9221], ["O", 0.6137, 0.8388, 0.6605], ["O", 0.1737, 0.8636, 0.9272], ["O", 0.9459, 0.0821, 0.5204], ["O", 0.516, 0.5109, 0.872], ["La", 0.7498, 0.4907, 0.5679], ["O", 0.5799, 0.8903, 0.7537], ["O", 0.1563, 0.6428, 0.9799], ["O", 0.805, 0.8932, 0.9441], ["O", 0.3665, 0.2497, 0.9094], ["O", 0.1266, 0.6377, 0.5028], ["Zr", 0.9999, 0.6538, 0.5491], ["O", 0.0934, 0.5349, 0.5784]]}, "definitions": "The barrier for holes is the channel's valence edge less the insulator's, and that for electrons is the insulator's conduction edge less the channel's. By our own rule, the glass's valence edge passes over one filled level for every 20 anions, which in oxides usually puts it 0.2 to 0.7 eV under the highest, and with nitrogen can put it further. Its conduction edge passes over up to as many empty levels that are spread over fewer than ten atoms.", "run_times": ["r²SCAN and HSE06 on the channel's crystal in our DFT code (8 atoms): 118 s on 16 vCPUs (AMD EPYC).", "melt, quench and vibrations of the glass with PET-MAD, 6 runs (97 atoms): 1,274 to 2,112 s each on 4 vCPUs (AMD EPYC, Intel Xeon).", "r²SCAN relaxation of the glass in our DFT code, 6 runs (97 atoms): 145 to 419 s each on 16 vCPUs (AMD EPYC).", "levels of the glass in our DFT code, once with HSE06 and twice with dielectric-dependent PBE0, 6 runs (97 atoms): 240 to 477 s each on 16 vCPUs (AMD EPYC, Intel Xeon).", "melt and quench of the insulator on the channel with PET-MAD, 10 runs (234 atoms): 1,081 to 1,976 s each on 16 vCPUs (AMD EPYC).", "r²SCAN relaxation of the stack in our DFT code, 10 runs (234 atoms): 307 to 572 s each on 16 vCPUs (AMD EPYC, Intel Xeon)."]}